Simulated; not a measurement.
{"formula": "Ca2GeSiN4", "space_group": "I-4", "property": "point defect", "of": {"defect": "Li on Ca's site", "site": ["Ca", "2a", 0, 0, 0]}, "method": {"name": "r²SCAN supercell at one k-point, searched from several starting structures in PBEsol, corrected for its size, and set against HSE06's band edges", "program": "VASP 6.6.1, with our DFT code for the band edges and the permittivity, and pydefect 0.10.1 for the correction", "known_error": "Twenty-four acceptors' levels were 0.26 eV from measured ones on average, and mostly too deep, and localised holes were up to 0.8 eV too deep; formation energies were 0.5 eV off for Schottky and Frenkel pairs, nearly all in halides, and a like calculation of neutral oxygen vacancies was 0.8 eV off."}, "notes": ["The remaining notes are on the crystal's structure and ground state.", "The gap in r²SCAN is typically 20 to 30% too narrow, by our tests."], "caution": "Some of these results are doubtful; see the notes after them.", "values": {"host_band_gap_eV": 5.01, "stable_charges": [0, -1], "further_charges_may_be_stable": true, "transition_levels": [{"charges": "0/-1", "above_valence_band_eV": 0.57, "below_conduction_band_eV": 4.44}], "formation_energy_with_fermi_level_at_valence_band_top_eV": {"+1": 2.04, "0": 2.0, "-1": 2.56}, "formation_energy_with_fermi_level_in_mid_gap_eV": 0.06, "growth_for_these_energies": {"chemical_potentials_from_elements_at_0_K_eV": {"Li": -0.71, "Ca": -1.62}, "in_equilibrium_with": ["the phases into which the crystal would decompose, in its place", "solid CaSiN₂ from our own calculations", "solid CaGeN₂ from our own calculations", "solid CaGe₂ from the Materials Project", "solid Ca₂GeN₂ from the Materials Project", "solid Li₂SiN₂ from our own calculations"]}, "unpaired_electrons": {"0": 1, "-1": 0}}, "structure": {"cell": {"a": 5.327, "c": 7.068}, "sites": [["Ca", "2a", 0, 0, 0], ["Ca", "2c", 0, 0.5, 0.25], ["Ge", "2b", 0, 0, 0.5], ["Si", "2d", 0, 0.5, 0.75], ["N", "8g", 0.1591, 0.2599, 0.6295]], "relaxed_in": "r²SCAN", "starting_structure": "a calculated one from the Open Quantum Materials Database"}, "ground_state": {"method": "r²SCAN", "program": "our DFT code", "energy_above_hull_meV_per_atom": 16, "magnetic_order": "none"}, "notes_on_the_results": {"notes": ["Charges from +3 to −1 were calculated, in a supercell of 64 atoms whose images lie 10.3 Å apart. There, at one mean-value k-point, away from Γ, VASP relaxed 16 defect structures with PBEsol, and then, with r²SCAN, the best at each charge that the defect held. A relaxation stops, often at its first step in the second functional, once it is predicted to gain under 4 meV more in the first or 8 meV in the second, and that gain is counted. One that runs out of steps may have up to 50 meV left. The size correction (after Kumagai and Oba) uses a static permittivity of 11 to 21 by axis. Of two sites it is on the one that is lowest at a charge of −1, by 0.07 eV in PBEsol. Its other charges were started only there, and on another site its levels may differ.", "Aligned by the mean electrostatic potential, HSE06's valence-band top lies 0.56 eV below r²SCAN's, and its conduction-band bottom 0.11 eV above r²SCAN's, whose gap is 4.34 eV with the supercell's settings. Unless it is said below, a deep level stays put while those edges move, so its depth changes by that edge's shift.", "At the level (0/−1) the hole is localised on a single N (one with 2 Ca, 1 Ge, 1 Li and 1 Si neighbours), though it is at the point of spreading. Its energy is taken from the orbital that it empties, in the distorted cell with that orbital filled, since r²SCAN would spread it out, and moves with the valence-band top from r²SCAN to HSE06. In our tests holes that spread this far over their neighbours came out 0.2 to 0.3 eV too deep in a cell of the usual size. It isn't known whether the defect can turn positive, since no starting structure put a second hole into the first one's distortion.", "At a charge of −1, it has 4 N at 2.31 Å, where Ca had 4 N at 2.40 Å. At a charge of 0 the defect has the localised hole. 40% of its orbital is on one N, with 26% in all on two more N nearby. The first N's bond to Si, of 1.75 Å, lengthens by 0.02 Å, its bond to Ge, of 1.90 Å, lengthens by 0.04 Å, its bond to Li, of 2.31 Å, lengthens by 0.16 Å, and its 2 bonds to Ca, of 2.38 to 2.67 Å, change by between −0.02 and +0.12 Å.", "At a charge of +1 it or the atoms near it can rearrange, but the best such structure that was found misses being stable by 0.05 eV where it comes nearest: it has 4 N at 2.07 to 2.32 Å, where Ca had 4 N at 2.40 Å, and two N have formed a bond of 1.70 Å.", "By these energies the crystal can't form from N₂ at 1000 K and 1 bar (−1.03 eV for N), so, of the growths that its competing phases allow, the one that needs the least of that gas is taken, whether or not it is the best. These energies put the crystal 15 meV per atom above its competing phases of other formulas, which is within the functional's error, so it is taken as level with them, which narrows the chemical potentials' range or fixes them.", "The following capture's numbers are only for information, and aren't settled, since the carrier is loosely trapped, and in GaN such a one's emission came out 0.8 eV too low. At a charge of 0 the defect can capture an electron from the conduction-band bottom, which frees 4.44 eV. The atoms then move, by 1.8 amu^½ Å in mass-weighted distance, and give 0.64 eV to phonons, so the emission peaks at 3.81 eV. Of that relaxation, 0.24 eV is the correction for the cell's size, mostly for the ions' polarisation beyond it. The motion and its forces are only those within the cell. By the forces that set off that motion, the phonons' mean energy is 67 meV, and so the Huang–Rhys factor is 9.5. That makes the band 0.48 eV wide at half its height in the cold, and 0.52 eV at 300 K. The two states' parabolas cross 5.7 eV up, which is the classical barrier to capture without light. Any error in HSE06's gap passes into these energies.", "At a charge of +2, r²SCAN's own state would be stable. It is left out, since this method can't put a further hole's energy on the same footing as the trapped first one's, so the defect may well turn positive.", "These further numbers aren't settled. A state at a charge of +2 isn't counted, since this method can't put a further, loosely held hole on the same footing as the trapped first one. If it is counted, then by r²SCAN's own states, at +3, +2, +1 and −1, without the trapped one, (+2/−1) lies 0.40 eV above the valence-band top.", "By this method a hole also traps itself in the perfect crystal, by perhaps 0.23 eV, so no more than the rest of its depth binds it to the defect.", "With the Fermi level less than 2.45 eV below the conduction-band bottom its energy is below zero, so it would form until it had pushed the Fermi level back.", "Only the nearest neighbours are listed, so longer bonds may be left out. HSE06 often makes so wide a gap too narrow, by a few tenths of an eV or, in the widest, by over 2 eV, so levels may lie further from one edge or both than is given, and one just inside the true gap may be missed. The edges' error also passes into the formation energies of charged states, and of those with a shallow or localised carrier.", "The remaining notes are on the crystal's structure and ground state.", "The crystal lies 16 meV per atom above another structure of this formula, one from our own calculations in space group Pc."]}, "run_times": {"this_property": ["Our DFT code, r²SCAN single point (8 atoms, 108 k-points): 5 s on 4 vCPUs (AMD EPYC).", "Our DFT code, HSE06 single point with band energies (8 atoms, 4×4×4 k-mesh, bands at 2 k-points): 15 s on 16 vCPUs (AMD EPYC).", "Our DFT code, r²SCAN single point with band energies (8 atoms, 6×6×6 k-mesh, bands at 4 k-points): 7 s on 4 vCPUs (AMD EPYC).", "Our DFT code, r²SCAN DFPT Γ-point phonons, permittivity and Born charges with their ground state (8 atoms, 108 k-points, further k-points of its own for the field's response): 13 s on 16 vCPUs (AMD EPYC).", "pydefect, finite-size charge corrections, 23 runs: 2 to 3 s each on 4 vCPUs (Intel Xeon), summing to 47 s.", "Its runs, timed or not, include those on the perfect crystal, and any on an element, but not those behind its hull of competing phases."]}}